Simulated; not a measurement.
{"material": "AlN with In on 8.33% of the cation sites, with the dopants confined to every second basal plane, stress-free", "series": ["AlN with 4 In on cation sites, in a cell of 48 formula units, stress-free: the dopants' arrangement changes", "AlN with 4 X on cation sites, in a cell of 48 formula units, with the dopants confined to every second basal plane, stress-free: the element X changes", "AlN with n In on cation sites, in a cell of 48 formula units, with the dopants confined to every second basal plane, stress-free: the number n changes"], "method": "Plane-wave PAW DFT in our DFT code, with static nuclei, in a neutral periodic cell of 48 formula units, Al44In4N48. Structures were searched with the learned potential PET-MAD, which also proposed the steps, and relaxed on r²SCAN+rVV10's forces at the k-point (¼, ¼, ¼). Values in r²SCAN, PBEsol and LDA are each relaxed again in that functional, on its own lattice, and HSE06's are single points on the r²SCAN+rVV10 structures. Energies, gaps and charges are taken on four k-points that include Γ, after a search for lower electronic states, which also tries spin in the main method, and in the others if the gap is narrow. A gap is between the last filled and the first empty level there, a defect's included. The smooth cutoff is centred at 570 eV, or 510 eV in HSE06. The cell's size and c/a are free, and it keeps its hexagonal or cubic shape. Coordinations are Hoppe's effective ones, with their weighted bond lengths. The layered structure is the wurtzite's own cell, relaxed with each column's mean buckling held at zero, so it needn't be a minimum. Rock salt and zinc blende have a quasi-random arrangement of their own. Two cells' levels are lined up by the mean electrostatic potential at their N atoms. There is no vibrational, surface or interface energy.", "known_errors": ["The checks against measurements give mean differences, for r²SCAN+rVV10 unless another method is named. Our marks were set beforehand. A value's is in brackets, and changes between compositions or stresses have to be within 50% of their size, with 80% going the right way.", "The lattice constant a, against AlScN and GaScN films: 0.8% off on 13 values (mark 1%); the changes are 31% off; 9 of 9 go the right way. This met our marks.", "The ratio c/a, against AlScN, AlBN, GaScN and ZnMgO films: 0.9% off on 20 values (mark 1.5%); the changes are 33% off; 12 of 12 go the right way. This met our marks.", "The HSE06 gap, against AlScN, AlBN, AlYN and ZnMgO films: 12% off on 13 values (mark 10%); the changes are 39% off; 7 of 8 go the right way. This missed our marks.", "The dopant's share past which rock salt is lower than wurtzite, against where it first appears in films: 33% off on 4 values (mark 25%). This missed our marks. It's 49% against 35 to 40% in AlScN, 37% against 58% in ZnMgO, and 19% against 30% in AlCrN.", "Other dopants weren't checked, nor the effects of vacancies or strain.", "VASP's r²SCAN+rVV10 differs by 1% on 7 energies (of 339 meV per formula unit on average).", "In undoped crystals, on 33 energies (of 350 meV per formula unit on average), the differences from the RPA are 3% for r²SCAN+rVV10, 5% for r²SCAN, 9% for PBEsol, 6% for LDA and 4% for HSE06.", "A doped cell's stress-free phases are searched twice, the second time harder. So a lower form may remain.", "Another quasi-random arrangement of the dopants changed 36 energies between phases by 5% on average, and 27 meV per formula unit at most."], "energy_over_the_wurtzite_phase_meV_per_formula_unit": {"layered hexagonal (held flat)": {"r²SCAN+rVV10": 281.3, "r²SCAN": 291.0, "PBEsol": 247.1, "LDA": 248.0, "HSE06": 280.1, "methods_agree_on_the_sign": "yes"}, "rock salt": {"r²SCAN+rVV10": 396.9, "r²SCAN": 439.7, "PBEsol": 309.5, "LDA": 301.0, "HSE06": 395.5, "methods_agree_on_the_sign": "yes"}, "zinc blende": {"r²SCAN+rVV10": 40.2, "r²SCAN": 40.7, "PBEsol": 36.3, "LDA": 36.2, "HSE06": 44.4, "methods_agree_on_the_sign": "yes"}}, "lowest_of_these": {"r²SCAN+rVV10": "wurtzite", "r²SCAN": "wurtzite", "PBEsol": "wurtzite", "LDA": "wurtzite", "HSE06": "wurtzite"}, "changes": {"from": "AlN with In on 8.33% of the cation sites, stress-free", "the wurtzite phase's own energy, in meV per formula unit": {"r²SCAN+rVV10": -0.4, "r²SCAN": -0.4, "PBEsol": 0.0, "LDA": 0.0, "HSE06": -0.1, "methods_agree_on_the_sign": "too close to tell"}, "the layered hexagonal (held flat) phase's energy over the wurtzite phase's, in meV per formula unit": {"r²SCAN+rVV10": 14.9, "r²SCAN": 14.9, "PBEsol": 13.4, "LDA": 13.8, "HSE06": 14.4, "methods_agree_on_the_sign": "yes"}, "the rock salt phase's energy over the wurtzite phase's, in meV per formula unit": {"r²SCAN+rVV10": 0.4, "r²SCAN": 0.4, "PBEsol": 0.0, "LDA": 0.1, "HSE06": 0.2, "methods_agree_on_the_sign": "too close to tell"}, "the zinc blende phase's energy over the wurtzite phase's, in meV per formula unit": {"r²SCAN+rVV10": 0.3, "r²SCAN": 0.4, "PBEsol": 0.1, "LDA": 0.0, "HSE06": 0.1, "methods_agree_on_the_sign": "too close to tell"}, "the wurtzite phase's gap, in eV": {"r²SCAN+rVV10": -0.07, "r²SCAN": -0.07, "PBEsol": -0.04, "LDA": -0.05, "HSE06": -0.06, "methods_agree_on_the_sign": "yes"}, "the wurtzite phase's last filled and first empty levels, in eV": {"HSE06": [0.04, -0.03]}}, "phases": {"wurtzite": {"search": "PET-MAD relaxed 51 starts, of which 51 kept this phase, and r²SCAN+rVV10 refined 2.", "r²SCAN+rVV10": {"a_A": 3.138, "c_A": 5.039, "c_over_a": 1.606, "mean_u": 0.3809, "least_and_most_buckling_of_a_column_A": [0.37, 0.66], "volume_per_cation_site_A3": 21.48, "by_element": {"Al": {"coordination": 4.0, "bond_A": 1.895, "bader_charge_e": 2.5}, "In": {"coordination": 4.0, "bond_A": 2.108, "bader_charge_e": 1.56}, "N": {"coordination": 3.9, "bond_A": 1.903, "bader_charge_e": -2.42}}}, "r²SCAN": {"a_A": 3.142, "c_A": 5.046}, "PBEsol": {"a_A": 3.146, "c_A": 5.05}, "LDA": {"a_A": 3.121, "c_A": 5.01}, "gap_eV": {"r²SCAN+rVV10": 3.94, "r²SCAN": 3.95, "PBEsol": 3.32, "LDA": 3.55, "HSE06": 4.73}}, "layered hexagonal (held flat)": {"r²SCAN+rVV10": {"a_A": 3.324, "c_A": 4.235, "c_over_a": 1.274, "mean_u": 0.5, "least_and_most_buckling_of_a_column_A": [0.0, 0.0], "volume_per_cation_site_A3": 20.26, "by_element": {"Al": {"coordination": 4.5, "bond_A": 1.952, "bader_charge_e": 2.52}, "In": {"coordination": 4.9, "bond_A": 2.12, "bader_charge_e": 1.68}, "N": {"coordination": 4.5, "bond_A": 1.961, "bader_charge_e": -2.45}}}, "r²SCAN": {"a_A": 3.327, "c_A": 4.243}, "PBEsol": {"a_A": 3.334, "c_A": 4.242}, "LDA": {"a_A": 3.309, "c_A": 4.201}, "gap_eV": {"r²SCAN+rVV10": 3.27, "r²SCAN": 3.29, "PBEsol": 2.67, "LDA": 2.91, "HSE06": 4.04}, "last_filled_and_first_empty_levels'_shifts_from_the_wurtzite_phase_eV": {"HSE06": [1.03, 0.34]}}, "rock salt": {"search": "PET-MAD relaxed 51 starts, of which 51 kept this phase, and r²SCAN+rVV10 refined 2.", "r²SCAN+rVV10": {"a_A": 4.1, "volume_per_cation_site_A3": 17.22, "by_element": {"Al": {"coordination": 5.9, "bond_A": 2.034, "bader_charge_e": 2.54}, "In": {"coordination": 6.0, "bond_A": 2.174, "bader_charge_e": 1.75}, "N": {"coordination": 5.9, "bond_A": 2.042, "bader_charge_e": -2.47}}}, "r²SCAN": {"a_A": 4.105}, "PBEsol": {"a_A": 4.11}, "LDA": {"a_A": 4.075}, "gap_eV": {"r²SCAN+rVV10": 4.82, "r²SCAN": 4.8, "PBEsol": 3.92, "LDA": 4.04, "HSE06": 5.46}, "last_filled_and_first_empty_levels'_shifts_from_the_wurtzite_phase_eV": {"HSE06": [0.65, 1.38]}}, "zinc blende": {"search": "PET-MAD relaxed 51 starts, of which 51 kept this phase, and r²SCAN+rVV10 refined 2.", "r²SCAN+rVV10": {"a_A": 4.415, "volume_per_cation_site_A3": 21.51, "by_element": {"Al": {"coordination": 4.0, "bond_A": 1.895, "bader_charge_e": 2.49}, "In": {"coordination": 4.0, "bond_A": 2.109, "bader_charge_e": 1.51}, "N": {"coordination": 3.9, "bond_A": 1.904, "bader_charge_e": -2.41}}}, "r²SCAN": {"a_A": 4.42}, "PBEsol": {"a_A": 4.425}, "LDA": {"a_A": 4.39}, "gap_eV": {"r²SCAN+rVV10": 3.66, "r²SCAN": 3.7, "PBEsol": 3.02, "LDA": 3.07, "HSE06": 4.3}, "last_filled_and_first_empty_levels'_shifts_from_the_wurtzite_phase_eV": {"HSE06": [-0.03, -0.45]}}}, "r²SCAN+rVV10_structure_of_the_wurtzite_phase": {"cell_A": [[9.413, 0.0, 0.0], [0.0, 10.87, 0.0], [0.0, 0.0, 10.077]], "fractional_positions": {"Al": "0.9989 0.9981 0.9990; 0.1636 0.2531 0.9999; 0.9992 0.1657 0.2488; 0.1627 0.4157 0.2459; 0.9950 0.9999 0.5006; 0.1605 0.2520 0.4995; 0.9997 0.1664 0.7492; 0.1638 0.4164 0.7546; 0.9985 0.5001 0.9999; 0.1627 0.7460 0.9997; 0.9993 0.6655 0.2495; 0.1609 0.9140 0.2512; 0.9951 0.4992 0.4994; 0.1617 0.7492 0.4996; 0.9997 0.6652 0.7493; 0.1625 0.9146 0.7511; 0.5015 0.2584 0.0000; 0.3335 0.1723 0.2515; 0.5037 0.4168 0.2457; 0.5047 0.2533 0.5000; 0.3333 0.1726 0.7504; 0.5020 0.4176 0.7549; 0.3316 0.5001 0.0001; 0.5019 0.7423 0.0004; 0.3328 0.6695 0.2460; 0.5037 0.9131 0.2573; 0.5043 0.7475 0.5002; 0.3328 0.6679 0.7549; 0.5019 0.9128 0.7470; 0.8351 0.2537 0.9992; 0.6670 0.1685 0.2549; 0.8334 0.4166 0.2496; 0.6723 0.9997 0.5012; 0.8346 0.2502 0.4993; 0.6671 0.1702 0.7454; 0.8340 0.4164 0.7493; 0.6701 0.5005 0.9994; 0.8362 0.7465 0.9989; 0.6680 0.6658 0.2494; 0.8352 0.9151 0.2547; 0.6718 0.4991 0.4996; 0.8335 0.7481 0.4993; 0.6675 0.6654 0.7496; 0.8360 0.9143 0.7461", "In": "0.3316 0.0011 0.0011; 0.3314 0.0015 0.4982; 0.3327 0.4998 0.4988; 0.6712 0.0021 0.0000", "N": "0.9980 0.9998 0.1885; 0.1651 0.2489 0.1880; 0.9984 0.1643 0.4389; 0.1477 0.4110 0.4323; 0.0002 0.0009 0.6885; 0.1648 0.2516 0.6895; 0.9994 0.1657 0.9398; 0.1634 0.4178 0.9434; 0.9978 0.5004 0.1883; 0.1644 0.7493 0.1882; 0.9983 0.6638 0.4394; 0.1465 0.9092 0.4366; 0.0000 0.4995 0.6894; 0.1666 0.7486 0.6895; 0.9996 0.6625 0.9386; 0.1509 0.9069 0.9367; 0.3336 0.9999 0.2153; 0.5019 0.2496 0.1885; 0.3331 0.1879 0.4375; 0.5183 0.4120 0.4321; 0.3323 0.0016 0.7109; 0.5000 0.2531 0.6884; 0.3340 0.1864 0.9369; 0.5016 0.4224 0.9436; 0.3328 0.4997 0.1925; 0.5021 0.7495 0.1891; 0.3328 0.6844 0.4330; 0.5179 0.9088 0.4424; 0.3326 0.4997 0.7099; 0.4998 0.7460 0.6886; 0.3314 0.6660 0.9440; 0.5020 0.8980 0.9301; 0.6680 0.0007 0.2096; 0.8329 0.2499 0.1899; 0.6682 0.1662 0.4439; 0.8334 0.4151 0.4392; 0.6682 0.0008 0.6920; 0.8353 0.2508 0.6883; 0.6667 0.1852 0.9324; 0.8351 0.4177 0.9388; 0.6692 0.5006 0.1880; 0.8337 0.7503 0.1900; 0.6687 0.6638 0.4393; 0.8341 0.9141 0.4432; 0.6673 0.4991 0.6900; 0.8335 0.7478 0.6883; 0.6697 0.6644 0.9393; 0.8487 0.9066 0.9321"}}, "run_times": ["one phase's search with PET-MAD, and its r²SCAN+rVV10 relaxations in our DFT code, 4 runs (96 atoms): 97 to 164 s each on 8 vCPUs (AMD EPYC).", "one phase's search with PET-MAD, and its r²SCAN+rVV10 relaxations in our DFT code, 2 runs (96 atoms): 121 to 136 s each on 4 vCPUs (AMD EPYC).", "one route's r²SCAN+rVV10 relaxations and elastic bands in our DFT code, with starts and steps from PET-MAD (96 atoms): 477 s on 8 vCPUs (AMD EPYC).", "r²SCAN+rVV10 single points in our DFT code, with a search for lower electronic states and Bader charges (96 atoms): 251 s on 8 vCPUs (AMD EPYC).", "the phases, bands and saddle relaxed again in r²SCAN, in our DFT code, with steps from PET-MAD (96 atoms): 373 s on 8 vCPUs (Intel Xeon).", "r²SCAN single points in our DFT code, with a search for lower electronic states (96 atoms): 82 s on 8 vCPUs (Intel Xeon).", "the phases, bands and saddle relaxed again in PBEsol, in our DFT code, with steps from PET-MAD (96 atoms): 497 s on 8 vCPUs (Intel Xeon).", "PBEsol single points in our DFT code, with a search for lower electronic states (96 atoms): 45 s on 8 vCPUs (AMD EPYC).", "the phases, bands and saddle relaxed again in LDA, in our DFT code, with steps from PET-MAD (96 atoms): 404 s on 8 vCPUs (Intel Xeon).", "LDA single points in our DFT code, with a search for lower electronic states (96 atoms): 56 s on 8 vCPUs (Intel Xeon).", "HSE06 single points in our DFT code, with a search for lower electronic states (96 atoms): 705 s on 16 vCPUs (AMD EPYC)."]}